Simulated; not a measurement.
{"formula": "FeSn2F6", "space_group": "P-1", "property": "Mössbauer parameters", "of": {"nucleus": "119Sn"}, "method": {"name": "r²SCAN+rVV10", "program": "dft", "known_error": "In our tests its isomer shifts missed 27 measured ones by 0.12 mm/s on average, and its splittings were typically a quarter off, and too large for tin(II)."}, "notes": ["The parameters are for atoms at rest. Velocities are for the γ ray of 23.87 keV. They are calculated without the U, on the structure and in the magnetic order that r²SCAN+U+rVV10 gave. The splitting has the sign of eQVzz, for the excited level's tabulated quadrupole moment Q of −132 mb (Stone, IAEA, INDC(NDS)-0833, 2021).", "The hyperfine field rests on the calculated magnetic order, leaves out its orbital and dipolar parts, and isn't given as a value. At Sb in Pd₂MnSb it was 15% too large (Phys. Rev. C 13, OSTI 7362589).", "The isomer shift is against CaSnO₃ or SnO₂, from the density at the nucleus by a straight line that is fitted to the measured shifts of 27 sites. How well it ranks similar crystals hasn't been tested.", "Spin–orbit coupling is left out, which can move the gradients at and beside Sn. In our tests it moved some heavy elements' by next to nothing, and Bi's in Bi₂Se₃ by over half.", "The gradients are those of the magnetic state, whose order, uneven filling of the orbitals or slight distortion can give a site a gradient or an asymmetry that the structure's symmetry forbids.", "The remaining notes are on the crystal's structure and ground state.", "In our tests on five chlorides and bromides, the gap in r²SCAN with a U was up to 1.5 eV too narrow. We have tested no fluoride, whose gap may be several eV too narrow.", "r²SCAN+U+rVV10 can choose the wrong magnetic order, or give one to a crystal that really has none."], "caution": "The crystal's structure or ground state is in some doubt; see the notes after the results.", "values": {"sites": {"Sn": {"isomer_shift_mm_per_s": 4.12, "quadrupole_splitting_mm_per_s": 1.1, "Vzz_1e21_V_per_m2": -13.3, "asymmetry": 0.07, "Vzz_axis": "at 34° to its shortest bond (to F)", "contact_hyperfine_field_T": null}}}, "structure": {"cell": {"a": 4.205, "b": 5.938, "c": 5.981, "alpha": 61.4, "beta": 90.04, "gamma": 89.73}, "sites": [["Fe", "1a", 0, 0, 0], ["Sn", "2i", 0.1612, 0.3372, 0.3306], ["F", "2i", 0.2021, 0.3699, 0.8879], ["F", "2i", 0.2054, 0.8896, 0.7634], ["F", "2i", 0.2007, 0.7378, 0.3666]], "relaxed_in": "r²SCAN+U+rVV10 (U = 2.5 eV on Fe)", "starting_structure": "a calculated one from the Alexandria database"}, "ground_state": {"method": "r²SCAN+U+rVV10", "program": "dft", "energy_above_hull_meV_per_atom": 81, "magnetic_order": "antiferromagnetic"}, "notes_on_the_results": {"notes": ["At Sn the calculation gives a contact hyperfine field of size 0.1 T.", "By Löwdin's projections, Sn's valence shell holds 1.85 s and 1.04 p electrons, of which the p orbital along the axis of Vzz holds 0.42 electrons, and the two across it 0.31 each on average. These counts move charge from anions to cations, so they compare only between sites with like neighbours, and to about 0.03 electron. In our tests an imbalance of under 0.2 electron followed the gradient poorly. In a few test crystals an s electron was worth about +3.6 mm/s of shift, and a p electron −0.4.", "The remaining notes are on the crystal's structure and ground state.", "Another structure of this formula, one from Alexandria in space group P2_1/c, lies 34 meV per atom below the crystal.", "The electrons with a U may settle in several states, and this is the lowest that a search found in this cell."]}, "run_times": {"this_property": ["r²SCAN+rVV10 single point, 3 runs (18 atoms, spin-polarised): from 27 s (48 k-points) to 58 s (150 k-points) on 16 vCPUs (AMD EPYC), summing to 2.3 min.", "r²SCAN+rVV10 single point with electric field gradients (18 atoms, 150 k-points, spin-polarised): 34 s on 16 vCPUs (AMD EPYC).", "Together these used 46 vCPU-minutes."]}}